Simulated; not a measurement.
{"formula": "NaLiGe2Br6", "space_group": "C2/c", "property": "electric field gradients and quadrupole couplings", "method": {"name": "r²SCAN+rVV10", "program": "dft", "known_error": "In our tests on 74 crystals, 83 quadrupole couplings of various elements lay typically 10% from the measured ones, and within 25% four times in five, though small ones can be far off."}, "notes": ["The gradients are for atoms at rest. Vzz is the tensor's principal value of largest size. A coupling is the size of eQVzz/h, for the isotope's tabulated quadrupole moment Q (Stone, IAEA, INDC(NDS)-0833, 2021). A site's number counts its element's sites in the structure's order.", "The remaining notes are on the crystal's structure and ground state.", "The gap of a halide in r²SCAN+rVV10 is typically 25 to 35% too narrow, by our tests."], "values": {"sites": {"Na": {"Vzz_1e21_V_per_m2": -0.28, "asymmetry": 0.08, "isotope": "23Na", "quadrupole_coupling_size_MHz": 0.709, "highest_NQR_line_MHz": 0.355}, "Li": {"Vzz_1e21_V_per_m2": 0.052, "asymmetry": 0.7, "isotope": "7Li", "quadrupole_coupling_size_MHz": 0.05, "highest_NQR_line_MHz": 0.027}, "Ge": {"Vzz_1e21_V_per_m2": -5.0, "asymmetry": 0.43, "isotope": "73Ge", "quadrupole_coupling_size_MHz": 23.7, "highest_NQR_line_MHz": 3.89}, "Br1": {"Vzz_1e21_V_per_m2": 18.3, "asymmetry": 0.52, "Vzz_axis": "towards a neighbouring Ge", "isotope": "79Br", "quadrupole_coupling_size_MHz": 137, "highest_NQR_line_MHz": 71.4}, "Br2": {"Vzz_1e21_V_per_m2": 21.0, "asymmetry": 0.42, "Vzz_axis": "towards a neighbouring Ge", "isotope": "79Br", "quadrupole_coupling_size_MHz": 157, "highest_NQR_line_MHz": 80.6}, "Br3": {"Vzz_1e21_V_per_m2": 23.4, "asymmetry": 0.74, "Vzz_axis": "towards a neighbouring Ge", "isotope": "79Br", "quadrupole_coupling_size_MHz": 175, "highest_NQR_line_MHz": 95.0}}}, "structure": {"cell": {"a": 13.205, "b": 12.305, "c": 7.403, "beta": 103.67}, "sites": [["Na", "4e", 0, 0.0861, 0.25], ["Li", "4e", 0, 0.7323, 0.25], ["Ge", "8f", 0.2443, 0.4188, 0.9496], ["Br", "8f", 0.1226, 0.2344, 0.0864], ["Br", "8f", 0.1334, 0.0732, 0.6277], ["Br", "8f", 0.126, 0.3975, 0.6279]], "relaxed_in": "r²SCAN+rVV10", "starting_structure": "a calculated one from the Alexandria database"}, "ground_state": {"method": "r²SCAN+rVV10", "program": "dft", "energy_above_hull_meV_per_atom": 30, "magnetic_order": "none"}, "notes_on_the_results": {"notes": ["By Löwdin's projections, Br1's p orbital along the axis of Vzz holds 1.66 electrons, and the two across it 1.88 each on average; Br2's p orbital along the axis of Vzz holds 1.67 electrons, and the two across it 1.89 each on average; Br3's p orbital along the axis of Vzz holds 1.61 electrons, and the two across it 1.89 each on average. These counts move charge from anions to cations, so they compare only between sites with like neighbours, and to about 0.03 electron. In our tests such counts followed large changes of a gradient, but not always those of about 10%."]}, "run_times": {"this_property": ["r²SCAN+rVV10 single point with electric field gradients (20 atoms, 75 k-points): 9 s on 16 vCPUs (AMD EPYC).", "r²SCAN+rVV10 single point (20 atoms, 75 k-points): 22 s on 16 vCPUs (Intel Xeon).", "Together these used 8.3 vCPU-minutes."]}}